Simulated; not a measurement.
{"formula": "MgVF4", "space_group": "Cmmm", "property": "lattice thermal conductivity", "of": {"temperature_K": 300}, "method": {"name": "the phonons' Boltzmann equation with three-phonon, four-phonon and isotope scattering but none by spins, and wave-like tunnelling between branches, on forces from r²SCAN+U", "program": "The DFT code, phono3py 4.13 and FourPhonon 1.3, with our own scripts for the force constants", "known_error": "In our test of r²SCAN near 300 K on 44 crystals that are bonded in three dimensions, it lay typically 13% above single crystals' measured values and 50% above polycrystals', and one in ten was off by a factor of 2. None of those was a metal or a magnet, or held hydrogen."}, "notes": ["The conductivity is a mean over directions, for the perfect lattice as it is at 0 K, whether or not that survives to this temperature.", "The force constants were fitted to the forces in 76 randomly displaced supercells, with Born charges found by perturbation theory with PBEsol+U, on the crystal as relaxed in that, with a U of 2.4 eV on V.", "The strongest bonds set the cubic forces' share, which says little of a loosely held atom.", "The carriers' medians are weighted by the heat that each mode carries, and that of the free path needn't be the product of the other two. These medians follow whichever modes still carry the heat, so more scattering can raise them.", "Branches are counted from the lowest at each wavevector.", "The phonons' mesh has 1,666 wavevectors, and a listed mode's share of the heat is that of all its equivalent wavevectors together. The modes nearest Γ also stand for the longer waves that the mesh misses, so their shares, and those of the lowest frequencies, depend on the mesh.", "Tunnelling between branches is in the conductivity, and is left out of the shares of the heat and of the medians.", "The grains' walls are taken to scatter every phonon. The values by axis within one grain include tunnelling.", "The crystal is taken as perfectly ordered, and any mixing of its elements on one kind of site, as in a solid solution, would usually lower the conductivity, and greatly if their masses differ widely.", "An element's sites are numbered in the order in which the structure lists them.", "The heat capacity and the diffusivity too are the vibrations' alone.", "Wavevectors q are in the reciprocal axes of the conventional cell.", "The remaining notes are on the crystal's structure and ground state.", "In our tests on five chlorides and bromides, the gap in r²SCAN with a U was up to 1.5 eV too narrow. We have tested no fluoride, whose gap may be several eV too narrow.", "r²SCAN+U can choose the wrong magnetic order, or give one to a crystal that really has none."], "values": {"conductivity_W_per_m_K": 17, "conductivity_by_axis_W_per_m_K": {"a": 14, "b": 13, "c": 22}, "isotopically_pure_conductivity_W_per_m_K": 17, "conductivity_in_100_nm_grains_W_per_m_K": 13, "conductivity_by_axis_within_one_100_nm_grain_W_per_m_K": {"a": 11, "b": 10, "c": 17}, "frequency_below_which_heat_is_carried_in_100_nm_grains_cm-1": {"50%": 140, "90%": 284}, "percent_of_heat_by_the_lowest_three_branches_in_100_nm_grains": 50, "lattice_thermal_diffusivity_mm2_per_s": 5.7, "isochoric_heat_capacity_MJ_per_m3_K": 2.92, "heat_carriers": {"median_free_path_nm": 19, "median_speed_km_per_s": 3.3, "median_lifetime_ps": 5.6, "percent_of_heat_capacity_that_carries_half_the_heat": 4.5}, "frequency_below_which_heat_is_carried_cm-1": {"50%": 119, "90%": 258}, "percent_of_heat_by_frequency_cm-1": {"0 to 50": 13, "50 to 100": 27, "100 to 150": 23, "150 to 200": 16, "200 to 250": 10, "250 to 300": 4, "300 to 350": 3, "over 350": 4}, "percent_of_heat_by_branch": {"1": 25, "2": 21, "3": 11, "4": 14, "5": 6, "6": 5, "7 to 18": 18}, "modes_that_carry_the_most_heat": [{"branch": 3, "at": "q = (0, 0, 1/17)", "equivalent_wavevectors": 2, "frequency_cm-1": 43, "speed_km_per_s": 6.8, "lifetime_ps": 35, "percent_of_heat": 1.2}, {"branch": 2, "at": "q = (0, 1/7, 1/17)", "equivalent_wavevectors": 4, "frequency_cm-1": 41, "speed_km_per_s": 4.4, "lifetime_ps": 40, "percent_of_heat": 1.1}, {"branch": 2, "at": "q = (0, 0, 1/17)", "equivalent_wavevectors": 2, "frequency_cm-1": 25, "speed_km_per_s": 4.0, "lifetime_ps": 91, "percent_of_heat": 1.1}, {"branch": 1, "at": "q = (0, 1/7, 1/17)", "equivalent_wavevectors": 4, "frequency_cm-1": 29, "speed_km_per_s": 3.7, "lifetime_ps": 56, "percent_of_heat": 1.1}, {"branch": 2, "at": "q = (1/7, 0, 0)", "equivalent_wavevectors": 2, "frequency_cm-1": 28, "speed_km_per_s": 3.9, "lifetime_ps": 79, "percent_of_heat": 1.0}, {"branch": 1, "at": "q = (1/7, 1/7, 1/17)", "equivalent_wavevectors": 8, "frequency_cm-1": 36, "speed_km_per_s": 3.2, "lifetime_ps": 32, "percent_of_heat": 0.8}, {"branch": 1, "at": "q = (0, 0, 1/17)", "equivalent_wavevectors": 2, "frequency_cm-1": 19, "speed_km_per_s": 3.0, "lifetime_ps": 120, "percent_of_heat": 0.8}, {"branch": 2, "at": "q = (0, 1/7, 0)", "equivalent_wavevectors": 2, "frequency_cm-1": 21, "speed_km_per_s": 3.0, "lifetime_ps": 100, "percent_of_heat": 0.8}], "heat_capacity_weighted_anharmonic_linewidth_percent_of_frequency": 1.4, "cubic_forces_at_classical_thermal_displacements_percent_of_harmonic": 20, "four_phonon_percent_of_heat_carrying_phonons_scattering": 11, "tunnelling_percent_of_conductivity": 2}, "structure": {"cell": {"a": 6.733, "b": 6.71, "c": 3.103}, "sites": [["Mg", "2a", 0, 0, 0], ["V", "2c", 0.5, 0, 0.5], ["F", "4g", 0.2931, 0, 0], ["F", "4j", 0, 0.1896, 0.5]], "relaxed_in": "r²SCAN+U (U = 1 eV on V)", "starting_structure": "a calculated one from the Alexandria database"}, "ground_state": {"method": "r²SCAN+U", "program": "dft", "energy_above_hull_meV_per_atom": 5, "magnetic_order": "antiferromagnetic"}, "notes_on_the_results": {"notes": ["The forces are those of the antiferromagnetic state that was calculated, at 0 K. Its spins then have less symmetry than the crystal, so the fit averages the force constants over their domains, and misses the harmonic forces by 0.8%. Heat that the spins carry is left out, and so is their scattering of phonons. That scattering would lower the lattice's part, above all where the spins are disordered. In our test at 300 K, MnF₂, MnO and MnTe, and NiO and Fe₂O₃ with a U, came out at 0.7 to 1.4 times their measured conductivities, but Cr₂O₃ at 3.4 times.", "The conductivity would be 13% higher without four-phonon scattering, and 2% lower in the relaxation-time approximation.", "Our own correction for the longest sound waves, which phono3py's mesh samples poorly, gives 6% of the conductivity.", "By the fitted force constants, the lowest optical mode at Γ is 65 cm⁻¹, with 100% of its kinetic energy on F (57% on F1 and 43% on F2); and the lowest mode of the waves that double the cell, at the zone-boundary point q = (1, 0, 0), is 96 cm⁻¹, moving the atoms mostly along b, with 46% of its kinetic energy on V, 35% on F (30% on F2) and 18% on Mg. A mode can be low because its atoms are heavy, so these shares needn't show which atom is held most loosely.", "A separate calculation of its harmonic spectrum, by frozen waves, found no imaginary mode at its own wavevectors."]}, "run_times": {"this_property": ["Drawing of randomly displaced supercells: 1 s on 4 vCPUs (AMD EPYC).", "r²SCAN+U single point, 72 runs (spin-polarised): from 7 s (36 atoms, 12 k-points) to 27 s (60 atoms, 12 k-points) on 16 vCPUs (AMD EPYC), summing to 18 min.", "r²SCAN+U single point, 8 runs (spin-polarised): from 21 s (36 atoms, 2×2×2 k-mesh) to 31 s (36 atoms, 9 k-points) on 4 vCPUs (AMD EPYC), summing to 3.5 min.", "PBEsol+U single point, 2 runs (12 atoms, spin-polarised): 8 s (64 k-points) and 14 s (256 k-points) on 4 vCPUs (AMD EPYC).", "PBEsol+U relaxation (12 atoms, 64 k-points, spin-polarised, 6 steps): 17 s on 4 vCPUs (AMD EPYC).", "PBEsol+U single point with band energies (12 atoms, 256 k-points, bands at 121 k-points, spin-polarised): 9 s on 16 vCPUs (AMD EPYC).", "PBEsol+U single point with band energies (12 atoms, 256 k-points, bands at 18 k-points, spin-polarised): 17 s on 4 vCPUs (AMD EPYC).", "PBEsol+U DFPT permittivity and Born charges with their ground state (12 atoms, 96 k-points, further k-points of its own for the field's response, spin-polarised): 15 s on 16 vCPUs (AMD EPYC).", "phono3py and FourPhonon, phonon Boltzmann transport with three-phonon scattering and randomly sampled four-phonon processes, after a fit of force constants to given forces (6 atoms, 1,666 three-phonon q-points): 3.8 min on 16 vCPUs (AMD EPYC).", "Together these used 6.2 vCPU-hours."]}}